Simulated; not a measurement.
{"formula": "Ba3Cu2RuO9", "space_group": "P-3m1", "property": "magnetic moments under pressure", "method": {"name": "r²SCAN, from cells of slightly less and more volume with the shape and atoms relaxed, at 0 K", "program": "dft", "known_error": "In our tests of r²SCAN on three strongly magnetic metals, the net moment's fall with pressure was within 12% of the measured one in two of them, but three times too small in YFe₂, and in 29 crystals whose d ln m/d ln V was 1 or more, another meta-GGA found no magnetic order in half, and typically differed by a factor of two in the rest."}, "notes": ["The remaining notes are on the crystal's structure and ground state.", "Without a U, r²SCAN can turn an insulating oxide or halide with moments into a metal.", "r²SCAN can give a metal moments that are too large, or that the real one lacks, and can choose the wrong order."], "caution": "The crystal's structure or ground state is in some doubt; see the notes after the results.", "structure": {"cell": {"a": 5.627, "c": 6.963}, "sites": [["Ba", "1a", 0, 0, 0], ["Ba", "2d", "1/3", "2/3", 0.3267], ["Cu", "2d", "1/3", "2/3", 0.847], ["Ru", "1b", 0, 0, 0.5], ["O", "3e", 0.5, 0, 0], ["O", "6i", 0.1617, 0.8383, 0.6576]], "relaxed_in": "r²SCAN", "starting_structure": "a calculated one from the Alexandria database"}, "values": {"log_moment_slope_with_log_volume": -1.48, "hydrostatic_bulk_modulus_GPa": 126}, "ground_state": {"method": "r²SCAN", "program": "dft", "energy_above_hull_meV_per_atom": 77, "magnetic_order": "ferrimagnetic", "kind_of_order_is_decided_in_this_method": false}, "notes_on_the_results": {"notes": ["With 2% less and more volume (steps of 0.02 in ln V), and the shape and atoms relaxed, in the same magnetic order, the pressure changes by +2.69 and −2.34 GPa, which is a bulk modulus of 126 GPa. Each 1% of volume changes a by 0.32% and c by 0.36%.", "The integral of the spin density's size, which is 0.22 μB per atom, changes by +2.52% when squeezed and by −3.39% when stretched, so d ln m/d ln V is −1.48. The net moment changes by +0.007 and −0.013 μB per formula unit.", "The remaining notes are on the crystal's structure and ground state.", "The magnetic order is undecided, since the lowest states are too close to rank with confidence.", "In its magnetic order, a distortion shifts atoms by up to 0.02 Å, which is averaged out in the structure that is given.", "The ground state leaves out spin–orbit coupling, which is strong on Ru, and can change or remove the moments, and with them the order and any gap."]}, "run_times": {"this_property": ["r²SCAN relaxation in a fixed cell, 5 runs (15 atoms, 525 k-points, spin-polarised): from 39 s (2 steps) to 60 s (5 steps) on 16 vCPUs (AMD EPYC), summing to 4.2 min."]}}